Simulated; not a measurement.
{"material": "amorphous Ti₀.₇Al₀.₃O₁.₈₅ on SiGe₃", "family": "amorphous insulators on silicon, germanium and other cubic channels", "design": {"channel": "SiGe3", "host": "Ti", "guest": "Al", "share": 0.3, "nitrogen": 0}, "what": "one periodic stack of amorphous Ti₀.₇Al₀.₃O₁.₈₅ and SiGe₃(001), with two interfaces", "formula": "Al14Ti32Ge64O101Si24", "method": "A stack is periodic, with two abrupt interfaces on SiGe₃(001), and has no native oxide, interlayer, hydrogen or fixed charge. The insulator has just enough extra anions to take the electrons of the faces' cut bonds. The channel is an unstrained, ordered cell of eight atoms, and not a random alloy. The insulator was melted and quenched between the faces by the learned potential PET-MAD, with every mass set to 25 u, under restraints that keep the channel whole, its back bonds free of anions, the anions apart and the film unpolarised. Then r²SCAN relaxed it for up to about eight steps at one k-point, with the channel's inner planes held, and lined up the two sides by the potentials at their atoms. The insulator's edges are medians over 6 cells of the glass alone, which PET-MAD quenched and r²SCAN relaxed. They are from PBE0 with 1/ε∞ of exact exchange, in one snapshot of PET-MAD's zero-point and 300 K vibrations. The channel's edges are HSE06's at r²SCAN's lattice, with the valence edge raised as spin–orbit coupling raises r²SCAN's. The code is our DFT code, but for the channel's lattice and spin–orbit shift and the glass's ε∞, which are VASP's.", "check_against_measurements": {"summary": "This method failed its check, against internal photoemission from one group on 12 channels and photoemission from seven groups on silicon. Between channels, a change in the insulator's conduction edge over the channel's valence edge was 0.68 eV off (root mean square), where 0.5 was allowed and predicting no change gives 0.70. A change of insulator was 0.69 eV off for electrons, against 0.64, and 0.87 for holes, against 0.92. Without silica, both were about twice as far off as predicting no change. Against internal photoemission, the conduction edges of insulators other than silica lay 0.5 eV too low on silicon, on average, and 0.5 eV too high on germanium. Barriers for holes were 0.7 eV too high on average, and Al₂O₃'s and HfO₂'s on silicon 0.9 to 2.3 eV too high. Nine of the alloy channels weren't compared, SiGe among them. The channel's gap, which the barrier for electrons subtracts, is unchecked, as are the density, the permittivity and the bonds.", "properties": {}}, "caveats": ["The potential feels no long-range field, and it sets where the ions near the interface end up, and so the interface's dipole. Melting eight pairs again in r²SCAN moved their mean barriers by up to 0.7 eV, and the standard errors leave that out.", "A stack has a gap if r²SCAN gives it over 0.3 eV at its one k-point. The others are averaged in, and the mean is unsound if they are the majority.", "By our own rule, a cell is partly crystallised if its cations' strongest Bragg peak is over half a perfect crystal's. Glassy ones have 0.15 to 0.4 of it, and some lie between.", "The hybrid's gaps of these glasses can miss those of real films by about 2 eV either way. Silica's is 9.9 eV against a measured 8.9 (Afanas'ev and Stesmans, 2000)."], "this_stack": {"electron_barrier_ev": 1.184, "hole_barrier_ev": 3.289, "r2scan_gap_at_one_k_point_ev": 0.567}, "mean_of_all_stacks": {"electron_barrier_ev": 0.985, "hole_barrier_ev": 3.488, "percent_with_a_gap": 90.0}, "partly_crystallised": false, "strongest_bragg_peak_of_the_cations": 0.244, "mean_atom_of_the_channel_faces": {"bonds_to_insulator_anions": 2.0, "bonds_to_insulator_cations": 0.0, "bonds_along_the_face": 0.0, "share_with_under_four_bonds": 0.062}, "largest_force_left_ev_angstrom": 0.079, "quench_ps": 14.1, "structure_from_learned_potential": {"lattice_angstrom": [[11.229, 0.0, 0.0], [0.0, 11.229, 0.0], [0.0, 0.0, 31.461]], "sites_fractional": [["Ge", 0.9897, 0.9732, 0.4479], ["Ge", 0.2559, 0.2786, 0.4502], ["Ge", 0.0576, 0.5352, 0.4544], ["Ge", 0.2542, 0.752, 0.4362], ["Ge", 0.4648, 0.9603, 0.4475], ["Ge", 0.7451, 0.2487, 0.4408], ["Ge", 0.4766, 0.4785, 0.4437], ["Ge", 0.7653, 0.7729, 0.4462], ["Ge", 0.3613, 0.1203, 0.4071], ["Ge", 0.3764, 0.6181, 0.3965], ["Ge", 0.8789, 0.1187, 0.4032], ["Ge", 0.8824, 0.6175, 0.4091], ["Si", 0.1318, 0.3894, 0.4016], ["Si", 0.1231, 0.8776, 0.3974], ["Si", 0.6212, 0.3759, 0.3999], ["Si", 0.6224, 0.8774, 0.4017], ["Si", 0.2475, 0.0025, 0.3573], ["Si", 0.2494, 0.4987, 0.3547], ["Si", 0.747, 0.9999, 0.358], ["Si", 0.7534, 0.5005, 0.36], ["Ge", 0.0033, 0.2563, 0.3597], ["Ge", 0.9957, 0.7454, 0.3584], ["Ge", 0.4947, 0.2432, 0.3593], ["Ge", 0.5047, 0.751, 0.3568], ["Ge", 0.1264, 0.1236, 0.3123], ["Ge", 0.3736, 0.3764, 0.3123], ["Ge", 0.1264, 0.6236, 0.3123], ["Ge", 0.3736, 0.8764, 0.3123], ["Ge", 0.6264, 0.1236, 0.3123], ["Ge", 0.8736, 0.3764, 0.3123], ["Ge", 0.6264, 0.6236, 0.3123], ["Ge", 0.8736, 0.8764, 0.3123], ["Ge", 0.0014, 0.9986, 0.2667], ["Ge", 0.2486, 0.2514, 0.2667], ["Ge", 0.0014, 0.4986, 0.2667], ["Ge", 0.2486, 0.7514, 0.2667], ["Ge", 0.5014, 0.9986, 0.2667], ["Ge", 0.7486, 0.2514, 0.2667], ["Ge", 0.5014, 0.4986, 0.2667], ["Ge", 0.7486, 0.7514, 0.2667], ["Ge", 0.3736, 0.1236, 0.2221], ["Ge", 0.3736, 0.6236, 0.2221], ["Ge", 0.8736, 0.1236, 0.2221], ["Ge", 0.8736, 0.6236, 0.2221], ["Si", 0.1264, 0.3764, 0.2221], ["Si", 0.1264, 0.8764, 0.2221], ["Si", 0.6264, 0.3764, 0.2221], ["Si", 0.6264, 0.8764, 0.2221], ["Si", 0.2486, 0.9986, 0.1785], ["Si", 0.2486, 0.4986, 0.1785], ["Si", 0.7486, 0.9986, 0.1785], ["Si", 0.7486, 0.4986, 0.1785], ["Ge", 0.0014, 0.2514, 0.1785], ["Ge", 0.0014, 0.7514, 0.1785], ["Ge", 0.5014, 0.2514, 0.1785], ["Ge", 0.5014, 0.7514, 0.1785], ["Ge", 0.1264, 0.1236, 0.1338], ["Ge", 0.3736, 0.3764, 0.1338], ["Ge", 0.1264, 0.6236, 0.1338], ["Ge", 0.3736, 0.8764, 0.1338], ["Ge", 0.6264, 0.1236, 0.1338], ["Ge", 0.8736, 0.3764, 0.1338], ["Ge", 0.6264, 0.6236, 0.1338], ["Ge", 0.8736, 0.8764, 0.1338], ["Ge", 0.9968, 0.0022, 0.088], ["Ge", 0.2494, 0.2564, 0.0859], ["Ge", 0.996, 0.503, 0.0877], ["Ge", 0.2472, 0.7554, 0.0863], ["Ge", 0.5003, 1.0, 0.0867], ["Ge", 0.7525, 0.2507, 0.0895], ["Ge", 0.4987, 0.4981, 0.088], ["Ge", 0.7527, 0.7512, 0.0855], ["Ge", 0.3702, 0.1212, 0.0406], ["Ge", 0.3683, 0.6196, 0.0431], ["Ge", 0.8576, 0.1137, 0.0434], ["Ge", 0.8711, 0.6177, 0.0381], ["Si", 0.1226, 0.3889, 0.0431], ["Si", 0.1232, 0.8869, 0.0423], ["Si", 0.6316, 0.3763, 0.0463], ["Si", 0.6343, 0.8858, 0.0422], ["Si", 0.2097, 0.0372, 0.9977], ["Si", 0.2225, 0.5267, 0.9976], ["Si", 0.7295, 0.002, 0.9854], ["Si", 0.7118, 0.5181, 0.9975], ["Ge", 0.9987, 0.247, 0.0048], ["Ge", 0.0188, 0.7401, 0.9979], ["Ge", 0.5391, 0.2218, 0.0035], ["Ge", 0.5136, 0.7413, 0.0042], ["O", 0.6653, 0.2344, 0.6463], ["O", 0.0801, 0.6606, 0.5996], ["O", 0.0993, 0.5313, 0.6633], ["O", 0.941, 0.2931, 0.9519], ["O", 0.3625, 0.844, 0.4629], ["O", 0.6278, 0.6335, 0.995], ["O", 0.9838, 0.5463, 0.9438], ["O", 0.491, 0.5085, 0.9254], ["O", 0.256, 0.994, 0.9525], ["O", 0.2937, 0.2167, 0.9178], ["O", 0.4645, 0.0121, 0.9135], ["Ti", 0.6397, 0.7437, 0.6648], ["Ti", 0.5165, 0.4923, 0.8201], ["O", 0.943, 0.8157, 0.6364], ["O", 0.5323, 0.8015, 0.7825], ["Ti", 0.5511, 0.9941, 0.7308], ["O", 0.9819, 0.9891, 0.732], ["Ti", 0.7912, 0.5198, 0.8199], ["O", 0.3481, 0.1305, 0.8376], ["Ti", 0.6629, 0.5932, 0.519], ["O", 0.7852, 0.0378, 0.8826], ["O", 0.2464, 0.4383, 0.7996], ["O", 0.6833, 0.8777, 0.6314], ["Ti", 0.3142, 0.0543, 0.9003], ["O", 0.1786, 0.2556, 0.4972], ["Ti", 0.8656, 0.9014, 0.9083], ["O", 0.9251, 0.6102, 0.7166], ["Al", 0.9155, 0.8009, 0.8269], ["Ti", 0.4891, 0.9064, 0.6184], ["O", 0.8694, 0.6573, 0.8069], ["O", 0.2373, 0.933, 0.8734], ["O", 0.3597, 0.7101, 0.7104], ["Ti", 0.9315, 0.6451, 0.903], ["Al", 0.8056, 0.3559, 0.5309], ["O", 0.1653, 0.7743, 0.669], ["O", 0.5276, 0.0216, 0.4939], ["O", 0.7484, 0.2506, 0.4946], ["O", 0.8608, 0.0287, 0.9577], ["O", 0.3094, 0.4498, 0.7142], ["O", 0.2564, 0.7265, 0.8196], ["Ti", 0.6272, 0.3865, 0.9084], ["Al", 0.4967, 0.701, 0.7404], ["O", 0.4741, 0.7738, 0.9497], ["O", 0.3649, 0.9195, 0.6533], ["O", 0.438, 0.5784, 0.7732], ["O", 0.9829, 0.1607, 0.8852], ["O", 0.6906, 0.03, 0.7595], ["O", 0.4122, 0.2146, 0.5459], ["O", 0.9975, 0.4826, 0.7965], ["O", 0.8719, 0.8786, 0.4628], ["O", 0.571, 0.487, 0.6443], ["Ti", 0.5586, 0.8841, 0.9103], ["O", 0.518, 0.0667, 0.6018], ["O", 0.883, 0.0451, 0.5919], ["O", 0.5076, 0.2998, 0.9551], ["Ti", 0.1945, 0.7766, 0.8674], ["Ti", 0.8056, 0.2473, 0.6711], ["O", 0.466, 0.3443, 0.7914], ["O", 0.9413, 0.2942, 0.5476], ["Ti", 0.4767, 0.5642, 0.6106], ["Al", 0.0914, 0.3396, 0.5334], ["O", 0.5639, 0.8414, 0.7049], ["O", 0.1587, 0.6564, 0.4673], ["Al", 0.4737, 0.2275, 0.8319], ["O", 0.5427, 0.7382, 0.8768], ["Ti", 0.1437, 0.0285, 0.5436], ["Ti", 0.3737, 0.35, 0.9254], ["O", 0.8928, 0.5275, 0.6096], ["O", 0.7331, 0.2645, 0.9051], ["Ti", 0.7654, 0.5403, 0.7146], ["Ti", 0.2465, 0.5808, 0.6921], ["Al", 0.9594, 0.1846, 0.5888], ["O", 0.1494, 0.649, 0.9887], ["O", 0.7762, 0.6495, 0.6591], ["O", 0.4416, 0.8863, 0.5665], ["O", 0.0388, 0.7023, 0.8652], ["O", 0.1129, 0.1417, 0.9909], ["Ti", 0.848, 0.0714, 0.7376], ["Ti", 0.0087, 0.0948, 0.8317], ["Ti", 0.4319, 0.6436, 0.9044], ["Ti", 0.7099, 0.0371, 0.8247], ["O", 0.3101, 0.5675, 0.6333], ["O", 0.9696, 0.9216, 0.8623], ["Al", 0.3323, 0.3579, 0.7592], ["O", 0.6247, 0.6302, 0.717], ["O", 0.7047, 0.7354, 0.496], ["Ti", 0.9555, 0.6272, 0.6454], ["Al", 0.0992, 0.8081, 0.6195], ["O", 0.4728, 0.3318, 0.875], ["Al", 0.2888, 0.5953, 0.7926], ["O", 0.7224, 0.4616, 0.9503], ["O", 0.7263, 0.3706, 0.5787], ["O", 0.6123, 0.1579, 0.8288], ["O", 0.1086, 0.1666, 0.5721], ["Ti", 0.8517, 0.1618, 0.9172], ["O", 0.638, 0.5942, 0.578], ["Ti", 0.2913, 0.073, 0.7822], ["Ti", 0.0094, 0.6258, 0.7657], ["O", 0.0467, 0.0131, 0.4967], ["Ti", 0.6334, 0.7815, 0.8236], ["O", 0.068, 0.2355, 0.8112], ["O", 0.9295, 0.2509, 0.637], ["O", 0.1335, 0.9142, 0.5827], ["O", 0.2374, 0.9308, 0.7375], ["Ti", 0.4433, 0.048, 0.5432], ["O", 0.4297, 0.4651, 0.5683], ["O", 0.6036, 0.9296, 0.8541], ["O", 0.7791, 0.4935, 0.5059], ["O", 0.8697, 0.0871, 0.8036], ["O", 0.6914, 0.9038, 0.9456], ["O", 0.2732, 0.4494, 0.9582], ["O", 0.5191, 0.0954, 0.6906], ["O", 0.1325, 0.0146, 0.8024], ["O", 0.0243, 0.7935, 0.783], ["Ti", 0.352, 0.3262, 0.5791], ["Al", 0.522, 0.1783, 0.6423], ["Ti", 0.1023, 0.3852, 0.8241], ["O", 0.4389, 0.0218, 0.7699], ["O", 0.6449, 0.6128, 0.814], ["O", 0.8509, 0.2258, 0.7279], ["O", 0.0416, 0.4636, 0.5024], ["O", 0.169, 0.6146, 0.7512], ["O", 0.4027, 0.5568, 0.8511], ["O", 0.6475, 0.1212, 0.9804], ["O", 0.7743, 0.8641, 0.8097], ["O", 0.9601, 0.7881, 0.9457], ["Al", 0.2857, 0.8459, 0.6928], ["O", 0.1833, 0.4048, 0.5762], ["Al", 0.9737, 0.413, 0.9148], ["O", 0.8773, 0.4984, 0.876], ["O", 0.8113, 0.0495, 0.6777], ["Al", 0.1674, 0.5319, 0.6098], ["O", 0.2759, 0.6929, 0.9063], ["O", 0.6591, 0.4376, 0.8532], ["Ti", 0.7259, 0.484, 0.6162], ["O", 0.3755, 0.3747, 0.4654], ["O", 0.4044, 0.2767, 0.6292], ["O", 0.2829, 0.2106, 0.7556], ["O", 0.2937, 0.026, 0.5246], ["Al", 0.0941, 0.9182, 0.7589], ["O", 0.7682, 0.4626, 0.7665], ["O", 0.7789, 0.4226, 0.6764], ["O", 0.5104, 0.7254, 0.6317], ["O", 0.5344, 0.5503, 0.4881], ["O", 0.0952, 0.3969, 0.8804], ["Ti", 0.8363, 0.9478, 0.6327], ["O", 0.8107, 0.7608, 0.8846]]}, "structure_after_r2scan": {"lattice_angstrom": [[11.229, 0.0, 0.0], [0.0, 11.229, 0.0], [0.0, 0.0, 31.461]], "sites_fractional": [["Ge", 0.9886, 0.9716, 0.4473], ["Ge", 0.259, 0.2779, 0.4499], ["Ge", 0.0546, 0.536, 0.4509], ["Ge", 0.2532, 0.7491, 0.4355], ["Ge", 0.4638, 0.955, 0.4468], ["Ge", 0.7479, 0.2456, 0.4392], ["Ge", 0.4788, 0.4767, 0.4429], ["Ge", 0.7666, 0.7721, 0.4461], ["Ge", 0.3603, 0.1167, 0.408], ["Ge", 0.3768, 0.6163, 0.3966], ["Ge", 0.8808, 0.1152, 0.4018], ["Ge", 0.881, 0.6194, 0.4082], ["Si", 0.1351, 0.388, 0.4013], ["Si", 0.1234, 0.8769, 0.3979], ["Si", 0.6232, 0.3763, 0.3996], ["Si", 0.6231, 0.8749, 0.4021], ["Si", 0.2466, 0.0017, 0.3571], ["Si", 0.2502, 0.4984, 0.3541], ["Si", 0.7463, 0.9982, 0.3574], ["Si", 0.7543, 0.5011, 0.3589], ["Ge", 0.0042, 0.2568, 0.359], ["Ge", 0.9964, 0.7463, 0.3577], ["Ge", 0.4944, 0.2419, 0.3595], ["Ge", 0.5046, 0.7502, 0.3564], ["Ge", 0.1264, 0.1236, 0.3123], ["Ge", 0.3736, 0.3764, 0.3123], ["Ge", 0.1264, 0.6236, 0.3123], ["Ge", 0.3736, 0.8764, 0.3123], ["Ge", 0.6264, 0.1236, 0.3123], ["Ge", 0.8736, 0.3764, 0.3123], ["Ge", 0.6264, 0.6236, 0.3123], ["Ge", 0.8736, 0.8764, 0.3123], ["Ge", 0.0014, 0.9986, 0.2667], ["Ge", 0.2486, 0.2514, 0.2667], ["Ge", 0.0014, 0.4986, 0.2667], ["Ge", 0.2486, 0.7514, 0.2667], ["Ge", 0.5014, 0.9986, 0.2667], ["Ge", 0.7486, 0.2514, 0.2667], ["Ge", 0.5014, 0.4986, 0.2667], ["Ge", 0.7486, 0.7514, 0.2667], ["Ge", 0.3736, 0.1236, 0.2221], ["Ge", 0.3736, 0.6236, 0.2221], ["Ge", 0.8736, 0.1236, 0.2221], ["Ge", 0.8736, 0.6236, 0.2221], ["Si", 0.1264, 0.3764, 0.2221], ["Si", 0.1264, 0.8764, 0.2221], ["Si", 0.6264, 0.3764, 0.2221], ["Si", 0.6264, 0.8764, 0.2221], ["Si", 0.2486, 0.9986, 0.1785], ["Si", 0.2486, 0.4986, 0.1785], ["Si", 0.7486, 0.9986, 0.1785], ["Si", 0.7486, 0.4986, 0.1785], ["Ge", 0.0014, 0.2514, 0.1785], ["Ge", 0.0014, 0.7514, 0.1785], ["Ge", 0.5014, 0.2514, 0.1785], ["Ge", 0.5014, 0.7514, 0.1785], ["Ge", 0.1264, 0.1236, 0.1338], ["Ge", 0.3736, 0.3764, 0.1338], ["Ge", 0.1264, 0.6236, 0.1338], ["Ge", 0.3736, 0.8764, 0.1338], ["Ge", 0.6264, 0.1236, 0.1338], ["Ge", 0.8736, 0.3764, 0.1338], ["Ge", 0.6264, 0.6236, 0.1338], ["Ge", 0.8736, 0.8764, 0.1338], ["Ge", 0.9985, 0.0005, 0.0882], ["Ge", 0.2504, 0.254, 0.0863], ["Ge", 0.9973, 0.5007, 0.0882], ["Ge", 0.2489, 0.7529, 0.0867], ["Ge", 0.5007, 0.9988, 0.0873], ["Ge", 0.7536, 0.249, 0.0896], ["Ge", 0.4992, 0.4971, 0.0883], ["Ge", 0.7529, 0.7492, 0.0863], ["Ge", 0.3702, 0.1184, 0.0402], ["Ge", 0.3685, 0.6163, 0.0425], ["Ge", 0.8611, 0.1128, 0.0431], ["Ge", 0.8713, 0.6151, 0.0387], ["Si", 0.1227, 0.3848, 0.0435], ["Si", 0.1239, 0.8831, 0.0424], ["Si", 0.6315, 0.374, 0.0466], ["Si", 0.634, 0.8828, 0.0429], ["Si", 0.2094, 0.0325, 0.9981], ["Si", 0.2215, 0.5215, 0.9982], ["Si", 0.7325, 0.002, 0.9887], ["Si", 0.7127, 0.5159, 0.9987], ["Ge", 0.0014, 0.2429, 0.0048], ["Ge", 0.0197, 0.7351, 0.9995], ["Ge", 0.5395, 0.2189, 0.0051], ["Ge", 0.5163, 0.7376, 0.0059], ["O", 0.661, 0.2248, 0.6447], ["O", 0.071, 0.6472, 0.5995], ["O", 0.0939, 0.5206, 0.6632], ["O", 0.9396, 0.2895, 0.9521], ["O", 0.3644, 0.8372, 0.4625], ["O", 0.632, 0.6334, 0.9943], ["O", 0.9839, 0.5412, 0.9442], ["O", 0.492, 0.5038, 0.9292], ["O", 0.2508, 0.984, 0.9525], ["O", 0.2908, 0.2062, 0.9188], ["O", 0.4642, 0.0073, 0.9157], ["Ti", 0.6367, 0.7319, 0.664], ["Ti", 0.5159, 0.4934, 0.8197], ["O", 0.9385, 0.8055, 0.6372], ["O", 0.5317, 0.7997, 0.7821], ["Ti", 0.5466, 0.9843, 0.7308], ["O", 0.9765, 0.9836, 0.733], ["Ti", 0.7877, 0.5147, 0.8219], ["O", 0.3476, 0.1269, 0.8376], ["Ti", 0.6638, 0.5883, 0.5185], ["O", 0.7801, 0.0352, 0.8836], ["O", 0.2438, 0.4398, 0.7987], ["O", 0.6805, 0.8665, 0.6308], ["Ti", 0.3133, 0.0435, 0.9018], ["O", 0.1843, 0.2605, 0.4983], ["Ti", 0.8665, 0.9009, 0.9104], ["O", 0.915, 0.604, 0.7167], ["Al", 0.9128, 0.7972, 0.8297], ["Ti", 0.4848, 0.8947, 0.6185], ["O", 0.8689, 0.6521, 0.8098], ["O", 0.2441, 0.9218, 0.8718], ["O", 0.3538, 0.7041, 0.712], ["Ti", 0.931, 0.6425, 0.9049], ["Al", 0.8098, 0.3486, 0.5302], ["O", 0.1657, 0.7594, 0.6676], ["O", 0.5266, 0.0125, 0.4942], ["O", 0.7579, 0.2438, 0.4929], ["O", 0.8609, 0.0279, 0.9581], ["O", 0.3069, 0.4516, 0.716], ["O", 0.2532, 0.711, 0.8191], ["Ti", 0.6225, 0.3859, 0.9106], ["Al", 0.4955, 0.6985, 0.7401], ["O", 0.477, 0.7721, 0.9511], ["O", 0.361, 0.9101, 0.6537], ["O", 0.436, 0.5789, 0.7741], ["O", 0.9738, 0.1647, 0.884], ["O", 0.6849, 0.0225, 0.76], ["O", 0.4146, 0.2031, 0.5455], ["O", 0.9949, 0.479, 0.7962], ["O", 0.8748, 0.8745, 0.4639], ["O", 0.5635, 0.4698, 0.643], ["Ti", 0.5625, 0.881, 0.9124], ["O", 0.515, 0.0541, 0.6018], ["O", 0.8819, 0.0363, 0.5922], ["O", 0.5042, 0.2939, 0.9563], ["Ti", 0.1988, 0.7656, 0.8675], ["Ti", 0.8019, 0.2353, 0.6699], ["O", 0.4614, 0.3416, 0.7928], ["O", 0.9475, 0.2866, 0.5472], ["Ti", 0.473, 0.55, 0.6091], ["Al", 0.0887, 0.347, 0.5298], ["O", 0.5595, 0.8319, 0.7042], ["O", 0.154, 0.6557, 0.466], ["Al", 0.4714, 0.2262, 0.8333], ["O", 0.5494, 0.7357, 0.8791], ["Ti", 0.1412, 0.0137, 0.5439], ["Ti", 0.3697, 0.3402, 0.9267], ["O", 0.8894, 0.5093, 0.6098], ["O", 0.725, 0.2608, 0.9066], ["Ti", 0.7593, 0.5281, 0.7152], ["Ti", 0.2408, 0.5774, 0.6902], ["Al", 0.9632, 0.1752, 0.5884], ["O", 0.1489, 0.644, 0.9884], ["O", 0.7694, 0.6345, 0.6569], ["O", 0.4392, 0.8729, 0.5665], ["O", 0.039, 0.7011, 0.8673], ["O", 0.114, 0.1375, 0.9898], ["Ti", 0.8414, 0.0641, 0.7379], ["Ti", 0.0033, 0.0952, 0.8319], ["Ti", 0.4378, 0.6396, 0.9073], ["Ti", 0.7055, 0.0344, 0.8257], ["O", 0.3038, 0.558, 0.6326], ["O", 0.9666, 0.9225, 0.8635], ["Al", 0.3297, 0.3542, 0.7599], ["O", 0.6202, 0.6215, 0.7163], ["O", 0.7072, 0.7299, 0.4959], ["Ti", 0.9477, 0.6131, 0.6448], ["Al", 0.0931, 0.7941, 0.6192], ["O", 0.4692, 0.3251, 0.8775], ["Al", 0.2793, 0.5937, 0.7847], ["O", 0.7233, 0.4586, 0.9513], ["O", 0.728, 0.3571, 0.5778], ["O", 0.6101, 0.1574, 0.8287], ["O", 0.1119, 0.1438, 0.5761], ["Ti", 0.8446, 0.1601, 0.9179], ["O", 0.6342, 0.5799, 0.5779], ["Ti", 0.2878, 0.0704, 0.784], ["Ti", 0.9988, 0.6229, 0.7661], ["O", 0.0462, 0.016, 0.4961], ["Ti", 0.6306, 0.7802, 0.8244], ["O", 0.0641, 0.2348, 0.8104], ["O", 0.9268, 0.2415, 0.6363], ["O", 0.1304, 0.8926, 0.5805], ["O", 0.2287, 0.9215, 0.737], ["Ti", 0.4413, 0.0353, 0.5429], ["O", 0.4225, 0.4492, 0.5682], ["O", 0.5986, 0.9286, 0.8542], ["O", 0.778, 0.4863, 0.5061], ["O", 0.8646, 0.0861, 0.8037], ["O", 0.6942, 0.902, 0.9477], ["O", 0.27, 0.4432, 0.9584], ["O", 0.518, 0.0857, 0.6901], ["O", 0.1287, 0.0129, 0.8029], ["O", 0.0185, 0.7898, 0.7845], ["Ti", 0.3445, 0.3092, 0.578], ["Al", 0.5178, 0.167, 0.6416], ["Ti", 0.1009, 0.3837, 0.8238], ["O", 0.4309, 0.0132, 0.7685], ["O", 0.6462, 0.6126, 0.8145], ["O", 0.8444, 0.218, 0.7272], ["O", 0.0311, 0.4631, 0.4987], ["O", 0.1559, 0.6133, 0.7478], ["O", 0.4154, 0.5533, 0.8548], ["O", 0.646, 0.118, 0.9811], ["O", 0.7722, 0.8596, 0.8108], ["O", 0.958, 0.7834, 0.9474], ["Al", 0.2796, 0.8385, 0.693], ["O", 0.176, 0.3976, 0.5752], ["Al", 0.9734, 0.4083, 0.9149], ["O", 0.8765, 0.4943, 0.8768], ["O", 0.8069, 0.0399, 0.6773], ["Al", 0.1612, 0.5201, 0.6098], ["O", 0.2803, 0.6851, 0.9069], ["O", 0.6549, 0.4368, 0.8547], ["Ti", 0.7202, 0.4689, 0.6157], ["O", 0.3818, 0.3695, 0.4646], ["O", 0.3966, 0.2615, 0.6285], ["O", 0.2796, 0.2075, 0.7567], ["O", 0.2917, 0.016, 0.5247], ["Al", 0.089, 0.914, 0.7604], ["O", 0.7635, 0.4575, 0.7677], ["O", 0.7727, 0.4105, 0.6769], ["O", 0.5064, 0.7123, 0.6317], ["O", 0.5343, 0.5477, 0.4883], ["O", 0.0946, 0.3927, 0.8801], ["Ti", 0.8327, 0.9387, 0.6323], ["O", 0.8126, 0.7607, 0.8854]]}, "definitions": "The barrier for holes is the channel's valence edge less the insulator's, and that for electrons is the insulator's conduction edge less the channel's. By our own rule, the glass's valence edge passes over one filled level for every 20 anions, which in oxides usually puts it 0.2 to 0.7 eV under the highest, and with nitrogen can put it further. Its conduction edge passes over up to as many empty levels that are spread over fewer than ten atoms.", "run_times": ["r²SCAN and HSE06 on the channel's crystal in our DFT code (8 atoms): 227 s on 16 vCPUs (AMD EPYC).", "melt, quench and vibrations of the glass with PET-MAD, 6 runs (114 atoms): 1,011 to 3,259 s each on 4 vCPUs (AMD EPYC, Intel Xeon).", "r²SCAN relaxation of the glass in our DFT code, 6 runs (114 atoms): 155 to 1,145 s each on 16 vCPUs (AMD EPYC, Intel Xeon).", "levels of the glass in our DFT code, once with HSE06 and twice with dielectric-dependent PBE0, 6 runs (114 atoms): 428 to 789 s each on 16 vCPUs (AMD EPYC, Intel Xeon).", "melt and quench of the insulator on the channel with PET-MAD, 10 runs (235 atoms): 754 to 1,261 s each on 16 vCPUs (Intel Xeon).", "r²SCAN relaxation of the stack in our DFT code, 10 runs (235 atoms): 223 to 607 s each on 16 vCPUs (Intel Xeon)."]}